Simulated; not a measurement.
{"formula": "Mg2ZrIr", "space_group": "F-43m", "property": "relaxed structure and formation energy", "method": {"name": "r²SCAN", "program": "dft", "known_error": "On alloys and other crystals with few anions or none in our tests, it missed measured formation enthalpies by 0.05 eV per atom and volumes by 1.5% on average. Its competing phases and elements may have used any of our builds. Put on one zero, their energies agreed within 0.13 meV per atom in nine of ten, but about one magnetic run in fifty ended in another state."}, "notes": ["A learned potential took the relaxation's first steps, and DFT finished it. No distortion of lower symmetry was looked for, except any that an order of spins or orbitals brings, so the crystal may be unstable against one.", "The values with spin–orbit coupling rest on a further run, with no atom moved and the spins started along c. All the others leave it out.", "The hull is built from a list of measured and predicted phases of these elements, in the same method. Most of those were relaxed by a learned potential and then loosely by DFT, which in a few left the potential's cell as it was.", "In our tests the cohesive energies of 22 transition metals missed by 0.4 eV per atom on average, and a compound carries its elements' errors in proportion.", "The states at the Fermi level are averaged over about 0.1 eV.", "A label such as Mg1 counts that element's sites, in the structure's order.", "The formation energy is relative to hcp Mg, ω-Zr (lower in r²SCAN than its usual form) and fcc Ir.", "Our list of phases has no other structure of this formula, so none was compared."], "caution": "Some of these results are doubtful; see the notes after them.", "values": {"formation_energy_eV_per_atom": -0.427, "energy_above_hull_meV_per_atom": 87, "cohesive_energy_eV_per_atom": 4.49, "band_gap_eV": 0.0, "states_at_fermi_level_per_eV_per_atom": 1.3, "unenhanced_sommerfeld_coefficient_mJ_per_K2_per_mol_of_atoms": 3.06, "density_g_per_cm3": 7.75, "volume_Å3_per_atom": 17.78, "magnetic_order": "ferromagnetic", "kind_of_order_is_decided_in_this_method": false, "net_moment_μB_per_formula_unit": 0.31, "formation_energy_with_spin_orbit_eV_per_atom": -0.425, "band_gap_with_spin_orbit_eV": 0.0, "dimensions_of_bonding": 3, "is_polar": false, "nearest_neighbours_Å": {"Mg–Ir": 2.85, "Mg–Zr": 2.85}, "neighbours": {"Mg1": "4 Ir at 2.85 Å, 4 Mg at 2.85 Å and 6 Zr at 3.29 Å", "Mg2": "4 Zr at 2.85 Å, 4 Mg at 2.85 Å and 6 Ir at 3.29 Å", "Zr": "10 Mg (4 at 2.85 and 6 at 3.29 Å) and 4 Ir at 2.85 Å", "Ir": "10 Mg (4 at 2.85 and 6 at 3.29 Å) and 4 Zr at 2.85 Å"}, "lowest_mixture_of_other_formulas": [{"formula": "MgZrIr", "space_group": "Pnma", "share_of_atoms": 0.75, "formation_energy_eV_per_atom": -0.685, "structure_is_by_analogy": true}, {"formula": "Mg", "share_of_atoms": 0.25}], "energy_above_that_mixture_meV_per_atom": 87}, "structure": {"cell": {"a": 6.577}, "sites": [["Mg", "4a", 0, 0, 0], ["Mg", "4c", 0.25, 0.25, 0.25], ["Zr", "4b", 0.5, 0.5, 0.5], ["Ir", "4d", 0.75, 0.75, 0.75]], "relaxed_in": "r²SCAN", "before_relaxation": {"source": "a calculated one from the Open Quantum Materials Database", "space_group": "F-43m", "cell": {"a": 6.608}, "sites": [["Mg", "4a", 0, 0, 0], ["Mg", "4c", 0.25, 0.25, 0.25], ["Zr", "4b", 0.5, 0.5, 0.5], ["Ir", "4d", 0.75, 0.75, 0.75]]}}, "notes_on_the_results": {"notes": ["The magnetic order is undecided, since the lowest states are too close to rank with confidence. DFT often gives a metal weak moments that the real one lacks, so this one's may not be real.", "Its states at the Fermi level have no value with spin–orbit coupling, since the ground state and the further runs with it and without it don't all have the same net moment, which may or may not be the coupling's doing.", "The moments vanish in a run with spin–orbit coupling, so the magnetic order that is given may exist only without it."]}, "run_times": {"relaxation_and_ground_state": ["The learned potential PET-MAD, first guess at the structure, which DFT may not use (4 atoms): 12 s on 4 vCPUs (AMD EPYC).", "r²SCAN single point, 8 runs: from 5 s (4 atoms, 9×9×9 k-mesh, light settings) to 30 s (8 atoms, 432 k-points, spin-polarised, light settings) on 4 vCPUs (Intel Xeon), summing to 1.9 min.", "r²SCAN relaxation, 2 runs (4 atoms): 6 s (8×8×8 k-mesh, 4 steps) and 20 s (14×14×14 k-mesh, 2 steps) on 4 vCPUs (Intel Xeon).", "r²SCAN relaxation (4 atoms, 14×14×14 k-mesh, spin-polarised, 4 steps): 10 s on 16 vCPUs (AMD EPYC).", "r²SCAN single point with band energies (4 atoms, 14×14×14 k-mesh, bands at 108 k-points, spin-polarised): 56 s on 4 vCPUs (Intel Xeon).", "r²SCAN single point with density of states (4 atoms, 2,000 k-points, spin-polarised): 24 s on 4 vCPUs (Intel Xeon).", "r²SCAN+SOC single point with density of states (4 atoms, 2,000 k-points): 39 s on 16 vCPUs (AMD EPYC).", "Together these used 29 vCPU-minutes."]}}